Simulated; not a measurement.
{"formula": "YCrGe3", "space_group": "P6_3/mmc", "property": "relaxed structure and formation energy", "method": {"name": "r²SCAN", "program": "dft", "known_error": "On magnetic metals in our tests, it missed measured formation enthalpies by 0.08 eV per atom and volumes by 2% on average. Its competing phases and elements may have used any of our builds. Put on one zero, their energies agreed within 0.13 meV per atom in nine of ten, but about one magnetic run in fifty ended in another state."}, "notes": ["A learned potential took the relaxation's first steps, and DFT finished it. No distortion of lower symmetry was looked for, except any that an order of spins or orbitals brings, so the crystal may be unstable against one.", "The hull is built from a list of measured and predicted phases of these elements, in the same method. Most of those were relaxed by a learned potential and then loosely by DFT, which in a few left the potential's cell as it was.", "In our tests the cohesive energies of 22 transition metals missed by 0.4 eV per atom on average, and a compound carries its elements' errors in proportion.", "The states at the Fermi level are averaged over about 0.1 eV.", "Our list of phases has no other structure of this formula, so none was compared.", "r²SCAN puts the magnetic metals Cr, Fe and Co too low in energy beside many of their compounds, so one that has been made can seem unstable, most of all where that element is among its competing phases. In our tests, the formation energies of CoSb, Co₂P, Zr₂Co, HfCo₂, FeGe, FeSi and Cr₃Si lay about 0.1 to 0.2 eV per atom above measured ones, but those of Pt's alloys with Cr or Fe (CrPt₃, FePt, FePt₃ and Fe₃Pt) lay about as far below.", "A non-collinear magnetic order, of which none was calculated, may be lower.", "r²SCAN can give a metal moments that are too large, or that the real one lacks, and can choose the wrong order."], "structure": {"cell": {"a": 6.077, "c": 5.779}, "sites": [["Y", "2c", "1/3", "2/3", 0.25], ["Cr", "2a", 0, 0, 0], ["Ge", "6h", 0.8045, 0.609, 0.25]], "relaxed_in": "r²SCAN", "before_relaxation": {"source": "a calculated one from the Alexandria database", "space_group": "P6_3/mmc", "cell": {"a": 6.088, "c": 5.676}, "sites": [["Y", "2c", "1/3", "2/3", 0.25], ["Cr", "2a", 0, 0, 0], ["Ge", "6h", 0.8073, 0.6146, 0.25]]}}, "values": {"formation_energy_eV_per_atom": -0.383, "energy_above_hull_meV_per_atom": 44, "cohesive_energy_eV_per_atom": 4.23, "band_gap_eV": 0.0, "states_at_fermi_level_per_eV_per_atom": 0.23, "unenhanced_sommerfeld_coefficient_mJ_per_K2_per_mol_of_atoms": 0.54, "density_g_per_cm3": 6.45, "volume_Å3_per_atom": 18.48, "magnetic_order": "antiferromagnetic", "kind_of_order_is_decided_in_this_method": true, "net_moment_μB_per_formula_unit": 0.0, "dimensions_of_bonding": 3, "is_polar": false, "nearest_neighbours_Å": {"Cr–Ge": 2.51, "Ge–Ge": 2.51, "Y–Ge": 3.05}, "neighbours": {"Y": "12 Ge (6 at 3.05 and 6 at 3.23 Å) [distorted anticuboctahedron]", "Cr": "6 Ge at 2.51 Å and 2 Cr at 2.89 Å", "Ge": "2 Ge at 2.51 Å, 2 Cr at 2.51 Å and 4 Y (2 at 3.05 and 2 at 3.23 Å)"}, "shortest_distances_of_other_pairs_Å": {"Y–Cr": 3.79}, "lowest_mixture_of_other_formulas": [{"formula": "Y3Ge5", "space_group": "Fdd2", "share_of_atoms": 0.444, "formation_energy_eV_per_atom": -0.774, "structure_is_from": "the Materials Project"}, {"formula": "YCr6Ge6", "space_group": "Amm2", "share_of_atoms": 0.433, "formation_energy_eV_per_atom": -0.191, "structure_is_from": "the Materials Project"}, {"formula": "Ge", "share_of_atoms": 0.122}], "energy_above_that_mixture_meV_per_atom": 44}, "notes_on_the_results": {"notes": ["The formation energy is relative to hcp Y (ferromagnetic in r²SCAN, unlike the real metal; the moments lower that metal by about 40 meV per Y atom), antiferromagnetic bcc Cr and diamond Ge.", "The relaxed crystal is itself among the listed phases, one built by analogy with a form of CeCrGe₃.", "It has no gap, as the valence and conduction bands overlap, by at least 0.49 eV."]}, "run_times": {"relaxation_and_ground_state": ["The learned potential PET-OMat, first guess at the structure, which DFT may not use (10 atoms): 11 s on 4 vCPUs (AMD EPYC).", "r²SCAN single point, 7 runs: from 7 s (10 atoms, 6×6×6 k-mesh, light settings) to 76 s (20 atoms, 108 k-points, spin-polarised, light settings) on 4 vCPUs, summing to 3.7 min.", "r²SCAN single point, 6 runs (spin-polarised): from 10 s (20 atoms, 108 k-points, light settings) to 38 s (20 atoms, 252 k-points) on 16 vCPUs, summing to 2.0 min.", "r²SCAN relaxation, 4 runs (spin-polarised): from 8 s (10 atoms, 252 k-points, 5 steps) to 22 s (20 atoms, 144 k-points, 5 steps) on 16 vCPUs (AMD EPYC), summing to 55 s.", "r²SCAN single point with band energies, 4 runs (20 atoms, 320 k-points, spin-polarised): from 30 s (bands at 29 k-points) to 78 s (bands at 192 k-points) on 16 vCPUs (AMD EPYC), summing to 3.2 min.", "Together these used 1.9 vCPU-hours."]}}